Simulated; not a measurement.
{"formula": "K2Cu2MgCl6", "space_group": "C2/m", "property": "Bader charges", "method": {"name": "r²SCAN+rVV10, with Bader's analysis of the density", "program": "our DFT code", "known_error": "In our tests on over 100 crystals, our DFT code's and VASP's mean charges of an element differed by 0.01 e in the median, and by about 0.3 e at most, in perchlorates, where our DFT code's match a calculation with all the electrons."}, "notes": ["A Bader charge is not an oxidation state: in a salt it's usually smaller, and in an alloy it also counts how the atoms share the space.", "Our own script averages the atoms' charges, and gives any maximum of the density on a bond between two like atoms of a non-metal or metalloid to those atoms.", "The remaining notes are on the crystal's structure and ground state.", "r²SCAN binds monovalent Cu in halides too weakly against divalent Cu and the metal, by 0.3 to 0.5 eV for each Cu atom in our tests against measurement. So it makes the real CuCl, CuBr and CuI unstable, and halides with less Cu too stable.", "r²SCAN+rVV10 puts Cu's and Ag's filled d levels too high, so such a compound's gap is typically 1 to 2 eV too narrow, and can close."], "structure": {"cell": {"a": 12.321, "b": 7.049, "c": 7.092, "beta": 121.5}, "sites": [["K", "4i", 0.2341, 0, 0.7044], ["Cu", "4i", 0.4428, 0, 0.2845], ["Mg", "2a", 0, 0, 0], ["Cl", "4i", 0.2343, 0, 0.1413], ["Cl", "8j", 0.0488, 0.2411, 0.2909]], "relaxed_in": "r²SCAN+rVV10", "starting_structure": "a calculated one from the Alexandria database"}, "values": {"mean_charges_e": {"K": 0.87, "Cu": 0.59, "Mg": 1.74, "Cl": -0.78}, "mean_basin_volumes_Å3": {"K": 21.7, "Cu": 15.2, "Mg": 5.5, "Cl": 30.6}}, "ground_state": {"method": "r²SCAN+rVV10", "program": "our DFT code", "energy_above_hull_meV_per_atom": 54, "magnetic_order": "none"}, "run_times": {"this_property": ["Our DFT code, r²SCAN+rVV10 single point with Bader charges (11 atoms, 144 k-points): 11 s on 16 vCPUs (Intel Xeon)."]}}